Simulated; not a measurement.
{"formula": "CaZnSi2O6", "space_group": "C2/c", "property": "effective masses", "method": {"name": "r²SCAN without spin–orbit coupling or phonons, as the bare bands' conductivity masses, averaged over each edge's carriers at 300 K", "program": "The DFT code and BoltzTraP2 26.3.1"}, "notes": ["A carrier's mass is the harmonic mean over directions.", "The distance to the next band is the least at one k-point, among the states within 0.1 eV of the edge.", "Coordinates of k are in the reciprocal axes of the conventional cell.", "The remaining notes are on the crystal's structure and ground state.", "The gap in r²SCAN is typically 20 to 30% too narrow, by our tests."], "caution": "Some of these results are doubtful; see the notes after them.", "structure": {"cell": {"a": 9.815, "b": 8.949, "c": 5.257, "beta": 105.94}, "sites": [["Ca", "4e", 0, 0.201, 0.25], ["Zn", "4e", 0, 0.5943, 0.25], ["Si", "8f", 0.2135, 0.0927, 0.7698], ["O", "8f", 0.1164, 0.4111, 0.1441], ["O", "8f", 0.1396, 0.2492, 0.6777], ["O", "8f", 0.1499, 0.0185, 0.0048]], "relaxed_in": "r²SCAN", "starting_structure": "a measured one from the Crystallography Open Database"}, "values": {"electron_mass_mₑ": 0.43, "electron_masses_by_direction_mₑ": {"at 6° from a": 0.41, "along b": 0.43, "at 6° from the normal to the ab plane": 0.44}, "electron_density_of_states_mass_mₑ": 0.42, "effective_density_of_conduction_states_at_300_K_per_cm3": 6.9e+18, "conduction_bottom_at": "Γ", "distance_to_the_next_conduction_band_eV": 2.22, "hole_mass_mₑ": 3.6, "hole_masses_by_direction_mₑ": {"at 6° from a": 2.9, "along b": 2.9, "at 6° from the normal to the ab plane": 6.9}, "hole_density_of_states_mass_mₑ": 5.5, "effective_density_of_valence_states_at_300_K_per_cm3": 3.2e+20, "valence_top_at": "near k = (0, 0.59, 0.02)", "distance_to_the_next_valence_band_eV": 0.0}, "ground_state": {"method": "r²SCAN", "program": "dft", "energy_above_hull_meV_per_atom": 10, "magnetic_order": "none"}, "notes_on_the_results": {"on_the_method": {"known_error": "We have no test on bands as narrow as its holes', whose masses depend strongly on the functional, and whose real carriers often hop as small polarons, while in our tests the electrons' masses of 12 semiconductors were 8% off HSE06's."}}, "run_times": {"this_property": ["r²SCAN single point with band energies, 5 runs (20 atoms, 45 k-points): from 9 s (bands at 84 k-points) to 15 s (bands at 295 k-points) on 16 vCPUs, summing to 65 s.", "r²SCAN single point with band energies (20 atoms, 45 k-points, bands at 1 k-point): 8 s on 4 vCPUs (AMD EPYC).", "BoltzTraP2, band interpolation and Boltzmann transport (20 atoms, 5 bands, 604 irreducible k-points): 7 s on 4 vCPUs (Intel Xeon).", "Together these used 18 vCPU-minutes."]}}